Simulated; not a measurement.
{"fragment": "cyclo[C(CHCH)CHCHCHCHCH]", "formula": "C8H7", "face": "Ru(0001)", "about": "Part of a network of reactions for the thermal atomic layer deposition of Ru on itself. The slab was cut from the crystal at rev-vdW-DF2's lattice (a = 2.711, c = 4.276 Å), and is 6.4 Å thick, with its lowest 50% of atoms held. In rev-vdW-DF2's tests of this slab with Cl, CO and an adatom, a finer k-mesh than the energies' moved an energy of adsorption by up to 0.01 eV (0.5%), a wider cell (where the site was the same) by 0.01 eV (0.6%), and more held layers by 0.07 eV (3.3%), where the percentages are of those energies' mean size.", "method": "Plane-wave PAW DFT. rev-vdW-DF2 made the structures and vibrations, from starts that learned potentials proposed, and r²SCAN+rVV10, optB88-vdW and RPBE are single points on those structures. optB88-vdW is close kin to rev-vdW-DF2, so their agreement shows little, and RPBE has no dispersion, so it binds large fragments too weakly. A star marks what is adsorbed. Each fragment is alone in its cell on a clean face, where a film that grows is crowded and rough. Energies are electronic, with no zero-point energy unless they say so. The slab is Ru64, with its lowest 32 atoms held, in a cell of 1.02 nm² by 22.5 Å, with a dipole correction. Its k-mesh is 2×2 shifted for structures and 3×3 shifted for energies, which are extrapolated from a Gaussian smearing of 0.2 eV. Each energy had a search for lower electronic states. rev-vdW-DF2's also tested for a magnet, and the other methods have spin only where it found one. Free molecules and solids were relaxed in rev-vdW-DF2 too, in cells and meshes of their own, and each method has one cutoff for them and the slab. Atoms count as bonded within 1.22 times the sum of their covalent radii plus 0.1 Å, and hollows of different stacking aren't told apart. Wavenumbers are with the slab held still, so by the reduced mass the stretch of a bond to one of its atoms is too low, by up to about half where that atom is much the lighter.", "search": "The learned potential PET-MAD relaxed 112 starts, which were made by docking it at random sites. It then tried 96 changes to the lowest. Another learned potential relaxed 144 more starts. DFT relaxed 3 of the proposed structures.", "known_errors": ["Against 9 binding energies of H, O and small molecules on Ru, Rh and Ir, derived from measurements, the mean absolute error was 0.33 eV (29% of the mean size) in rev-vdW-DF2, 0.49 (43%) in r²SCAN+rVV10, 0.33 (29%) in optB88-vdW and 0.29 (25%) in RPBE. In rev-vdW-DF2, all of them were too strong. RPBE's error is mostly that of NH₃ and two alkanes, which it binds too weakly or not at all. In rev-vdW-DF2, 7 differences between them of over 0.2 eV (0.61 on average) were 25% off, and 100% had the right sign. So rev-vdW-DF2 missed our pass mark (0.2 eV and 25%, with differences under 50% off and 85% right in sign). Trends between faces are barely tested. No measured case had a halogen, a precursor or a large ligand, or was on Mo or a compound.", "A random 75 early fragments were searched again, about three times as hard and from another seed. In rev-vdW-DF2 that found a state over 0.1 eV lower (3% of a mean formation energy) in 6 of them, by at most 0.8 eV. The larger ones among them had had about 50 to 65 starts on PET-MAD, where later ones have 112."], "first_starts_that_became_something_else_on_PET-MAD": {"cyclo[C(CHCH)CCHCHCHCH]* + H*": 7, "[CH]1[CH][C]2[CH][CH][CH]([CH]1)[CH]2*": 1, "cyclo[C(CHCH2)CHCCHCHCH]*": 1, "cyclo[C(CCH)CHCHCHCHCH]* + H*": 1, "others": 3}, "formation_energy_eV": {"reaction": "8 CH4(g) → cyclo[C(CHCH)CHCHCHCHCH]* + 12.5 H2(g)", "rev-vdW-DF2": 5.54, "r²SCAN+rVV10": 6.28, "optB88-vdW": 5.8, "RPBE": 8.8, "range": "3.26 eV, 49% of their mean size (0.74 eV without RPBE)", "signs": "agree"}, "in_rev-vdW-DF2": {"bonded": "C to 3 Ru; C to 1 Ru (×5)", "bonds_to_the_slab_Å": {"C1–Ru(s)": [2.06, 2.22, 2.36], "C3–Ru(s)": [2.19], "C6–Ru(s)": [2.13], "C10–Ru(s)": [2.18], "C12–Ru(s)": [2.47], "C14–Ru(s)": [2.19]}, "own_bonds_Å": {"C1–C3": 1.44, "C3–C5": 1.46, "C5–C6": 1.45, "C6–C8": 1.44, "C8–C10": 1.44, "C10–C12": 1.45, "C5–C14": 1.46, "C12–C14": 1.43}, "bader_charge_e": -0.76, "bader_charges_e": {"C1": -0.38, "C3": -0.1, "C5": -0.06, "C6": -0.11, "C8": -0.11, "C10": -0.1, "C12": -0.1, "C14": -0.11}, "work_function_eV": {"clean": 5.3, "with_it": 4.2}, "d_band_centre_of_the_bonded_atoms_when_clean_eV": -1.46, "largest_move_of_a_slab_atom_Å": 0.09, "wavenumbers_cm-1": "88 107 173 256 263 307 342 440 445 473 483 504 558 590 634 718 740 744 761 790 831 845 850 913 957 974 1052 1097 1105 1151 1174 1240 1316 1339 1351 1380 1398 1427 2581 2977 3011 3022 3054 3057 3070", "poses_and_their_eV_above_it_on_the_structures_mesh": [["C to 3 Ru; C to 1 Ru (×5)", 0.0], ["C to 3 Ru; H to 1 Ru; C to 1 Ru (×6)", 0.09]], "structure_Å": "C1 0.00 0.00 1.60; H2 0.08 -1.05 2.03; C3 -1.10 0.72 2.18; H4 -1.82 0.18 2.81; C5 -1.24 2.17 2.12; C6 -0.07 3.03 2.13; H7 0.86 2.61 2.51; C8 -0.25 4.46 2.12; H9 0.62 5.08 2.39; C10 -1.55 5.06 2.20; H11 -1.65 6.06 2.62; C12 -2.71 4.19 2.20; H13 -3.67 4.62 2.50; C14 -2.56 2.77 2.23; H15 -3.38 2.15 2.62; Ru(s) -0.07 -1.76 0.03; Ru(s) -1.46 0.58 0.03; Ru(s) 1.26 0.57 0.08; Ru(s) -0.04 2.97 0.00; Ru(s) -1.44 5.33 0.04; Ru(s) -2.84 2.95 0.07"}, "run_times": ["a search for a fragment's poses with the learned potential PET-MAD (79 atoms): 548 s on 16 vCPUs (AMD EPYC).", "relaxations with a learned potential, and not DFT (79 atoms): 26 s on one shared H100.", "rev-vdW-DF2 relaxation of a slab, 4 runs (64 to 79 atoms): 29 to 202 s each on 16 vCPUs (AMD EPYC).", "rev-vdW-DF2 single point on a slab, with a search for lower electronic states, 3 runs (64 to 79 atoms): 16 to 310 s each on 16 vCPUs (AMD EPYC).", "r²SCAN+rVV10 single point on a slab, with a search for lower electronic states, 2 runs (64 to 79 atoms): 123 to 130 s each on 16 vCPUs (AMD EPYC).", "optB88-vdW single point on a slab, with a search for lower electronic states, 2 runs (64 to 79 atoms): 32 to 48 s each on 16 vCPUs (AMD EPYC).", "RPBE single point on a slab, with a search for lower electronic states, 2 runs (64 to 79 atoms): 24 to 33 s each on 16 vCPUs (AMD EPYC).", "rev-vdW-DF2 force constants of an adsorbate by finite differences in the DFT code, 3 runs (79 atoms): 310 to 377 s each on 16 vCPUs (AMD EPYC)."]}